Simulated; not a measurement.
{"formula": "HfZrAg3", "space_group": "P4/nmm", "property": "magnetic ground state among collinear orders", "method": {"name": "r²SCAN", "program": "dft", "known_error": "On metals with no moment on V to Ni or in an f shell in our tests, it told rightly whether a magnet has a net moment or is an antiferromagnet in 4 of 7, gave moments to 7 of 18 that have no magnetic order, and made weak magnets' moments several times too large. Its competing phases and elements may have used any of our builds. Put on one zero, their energies agreed within 0.13 meV per atom in nine of ten, but about one magnetic run in fifty ended in another state."}, "notes": ["The moments are spins alone, and a site's is that within a sphere whose radius is about 0.4 of its atom's shortest bond.", "The values with spin–orbit coupling rest on a further run, with no atom moved and the spins started along c. All the others leave it out.", "r²SCAN can give a metal moments that are too large, or that the real one lacks, and can choose the wrong order."], "caution": "Some of these results are doubtful; see the notes after them.", "values": {"magnetic_order": "antiferromagnetic", "kind_of_order_is_decided_in_this_method": true, "net_moment_μB_per_formula_unit": 0.0, "site_moments_μB": {"Zr": [0.33, -0.33]}, "with_spin_orbit": {"sizes_of_spin_moments_μB": {"Zr": 0.32}}, "without_it_on_the_same_k_points": {"sizes_of_spin_moments_μB": {"Zr": 0.32}}, "list_of_orders": [{"order": "the ground state's order (spins opposed in none of the Zr–Zr pairs at 3.50 Å, all at 5.22 Å and none at 11.27 Å)", "energy_meV_per_magnetic_atom": -8.6}, {"order": "spins opposed in none of the Zr–Zr pairs at 3.50 Å, all at 5.22 Å and all at 11.27 Å", "energy_meV_per_magnetic_atom": -8.2}, {"order": "spins opposed in none of the Zr–Zr pairs at 3.50 Å, none at 5.22 Å and all at 11.27 Å", "energy_meV_per_magnetic_atom": -1.4}, {"order": "parallel spins", "energy_meV_per_magnetic_atom": 0}]}, "structure": {"origin_choice": 2, "cell": {"a": 3.495, "c": 15.595}, "sites": [["Hf", "2c", 0.25, 0.25, 0.0586], ["Zr", "2c", 0.25, 0.25, 0.6474], ["Ag", "2c", 0.25, 0.25, 0.2519], ["Ag", "2c", 0.25, 0.25, 0.4548], ["Ag", "2c", 0.25, 0.25, 0.8411]], "relaxed_in": "r²SCAN", "starting_structure": "a calculated one, made by putting other elements into a structure from the Materials Project or the Crystallography Open Database and relaxing it with the learned potential PET-OMat"}, "ground_state": {"method": "r²SCAN", "program": "dft", "energy_above_hull_meV_per_atom": 19}, "notes_on_the_results": {"notes": ["By their coarse meshes of k-points, the list's energies can be several meV off.", "Spins are parallel out to 4.94 Å, and opposed in all of the Zr–Zr pairs at 5.22 Å and in none at 6.99 Å. The spins form (001) layers 4.6 to 11.0 Å apart, two up and two down.", "This is the lowest state found from eight collinear starts. The list's distances and energies, per Zr, are from rougher runs with fewer k-points, on the structure relaxed from parallel spins. With the full k-points, and relaxed only where that promised a gain, this state lies 5.0 meV per Zr below parallel spins. Relaxing this order promised next to no gain, so its structure is the one to which the parallel start relaxed. The list leaves out further states, from +23 up."]}}